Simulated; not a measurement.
{"property": "how strain changes a hop's barrier", "host": "fcc Pt", "formula": "Pt", "defect": "Al on a site of Pt paired with a vacancy of Pt", "symbol": "Al_Pt–v_Pt", "method": "Plane-wave PAW DFT, in a supercell of 108 sites with 4×4×4 k-points, Methfessel–Paxton smearing of 0.2 eV and the defect's own symmetry, at 0 K and without vibrations, dispersion or spin–orbit coupling. The starts are the lowest form and the highest saddle of the lowest path for long-range travel that a search with elastic bands had found in r²SCAN, without strain and with an older build. That path keeps the vacancy within 4.0 Å of the guest. PBEsol relaxed the atoms to 0.005 eV/Å without strain, and to 0.01 at each strain of the series. The saddle, to twice those forces, came from a minimum-mode search on 2×2×2 k-points that tested its curvature and order once but not its ends, and was mostly followed by relaxations across that mode and our own Newton steps along it. r²SCAN and RPBE each moved the atoms again, without strain. Each method has its own lattice and elastic constants, and its cutoff's middle is 390 eV in PBEsol, 570 eV in r²SCAN and 390 eV in RPBE. Each relaxed cell was searched for lower electronic states of that symmetry. A strained one starts from the unstrained structure and magnetic order, so another form may come lower under strain. Dipoles come from the stress less the perfect supercell's, averaged over the defect's own symmetry.", "known_error": "This kind missed its check against measurements. The main methods missed five measured migration volumes, all small and four of them in metals, by 93% of their mean size on average, and one in its sign. PBEsol came within 15% on average of ten activation volumes of diffusion in Cu, Ag, Au and Al, but those are mostly the vacancy's formation. Five interstitials' anisotropies at rest in bcc metals came within 4% on average, though four were measured only as one range. No compound or saddle's anisotropy was checked. The k-mesh suits the barrier and the migration volume, in which its error mostly cancels, but is coarse for each state's own relaxation volume and dipole. ", "definitions": "Strain and stress are positive in tension. The conventional cell's a lies along x and its b in the plane of x and y, and tensors are listed as xx, yy, zz, yz, xz and xy. The elastic dipole is minus the formation energy's slope in the strain, with the atoms' chemical potentials fixed. The relaxation volume is that energy's slope in the pressure, where 1 Å³ is 6.24 meV/GPa. It's the crystal's change of volume at a fixed number of sites. An atom's listed neighbours are only its nearest, and may leave out bonds that are over about a tenth longer. So these volumes and the series leave out the new site that a vacancy's atom may take elsewhere, which its formation volume and enthalpy would include. The barrier is the saddle's energy over the lowest form's, which needn't lie beside it, and leaves out the defect's formation. The migration dipole is the saddle's less the mean over the lowest form's orientations, and a positive migration volume means that pressure raises the barrier. Under biaxial strain the crystal is a film on the named plane with a free face, and under uniaxial stress a bar along the named direction with free sides, both by linear elasticity. Slopes are for the printed orientation under each equivalent plane or direction. The series takes at each sign the one that lowers the energy most, as if the defect could turn, and does so for the form and the saddle separately, so it gives the easiest copy of this hop, which needn't be enough for long-range travel. The barrier's slopes hold only while a strain splits the lowest form's orientations by less than kT.", "notes": ["r²SCAN has no value for the lowest form, since the perfect supercell fell into another electronic state.", "r²SCAN has no value for the saddle, since the perfect supercell fell into another electronic state."], "host_crystal": {"space_group": "Fm-3m", "a_b_c_Å": {"PBEsol": [3.918, 3.918, 3.918], "r²SCAN": [3.94, 3.94, 3.94], "RPBE": [3.992, 3.992, 3.992]}, "volume_per_atom_Å3": {"PBEsol": 15.03, "r²SCAN": 15.29, "RPBE": 15.91}, "bulk_modulus_GPa": {"PBEsol": 288, "r²SCAN": 272, "RPBE": 231}, "elastic_constants_in_PBEsol_GPa": {"C11": 359, "C12": 253, "C44": 76}}, "lowest_form": {"structure_in_PBEsol": {"point_group_within_0.04_Å": "4mm", "in_words": "One Al has 12 Pt at 2.71 to 2.74 Å, and lies on a site of Pt, which in the perfect crystal has 12 neighbours at a mean 2.77 Å. A site of Pt, which in the perfect crystal has 12 neighbours at a mean 2.77 Å, is empty, with 12 Pt at 2.69 to 2.70 Å from its middle.", "nearest_atoms_Å": ["Al 1.95 0.00 0.00", "Pt -1.94 1.90 1.90", "Pt -1.94 -1.90 1.90", "Pt -1.94 1.90 -1.90", "Pt -1.94 -1.90 -1.90", "Pt -3.86 1.91 0.00", "Pt -3.86 0.00 1.91", "Pt -3.86 -1.91 0.00", "Pt -3.86 0.00 -1.91", "Pt -0.02 1.89 0.00", "Pt -0.02 0.00 1.89", "Pt 1.95 1.91 1.91", "Pt -0.02 -1.89 0.00", "Pt 1.95 -1.91 1.91", "Pt -0.02 0.00 -1.89", "Pt 1.95 1.91 -1.91", "Pt 1.95 -1.91 -1.91", "Pt 3.90 1.93 0.00", "Pt 3.90 0.00 1.93", "Pt 3.90 -1.93 0.00"]}, "Bader_charges_and_volumes_in_PBEsol": "Al +2.18 e and 4.9 Å³", "elastic_dipole_eV": {"PBEsol": [-15.3, -14.9, -14.9, 0.0, 0.0, 0.0], "RPBE": [-13.1, -12.7, -12.7, 0.0, 0.0, 0.0]}, "relaxation_volume_Å3": {"PBEsol": -8.4, "RPBE": -8.9}}, "saddle": {"structure_in_PBEsol": {"point_group_within_0.04_Å": "m", "in_words": "One Al has 1 Pt at 2.41 Å and 7 Pt at 2.57 to 2.69 Å, and lies 0.25 Å from a site of Pt, which in the perfect crystal has 12 neighbours at a mean 2.77 Å. One Pt lies between the sites, with 1 Al at 2.41 Å and 5 Pt at 2.54 to 2.78 Å. A site of Pt, which in the perfect crystal has 12 neighbours at a mean 2.77 Å, is empty, with 10 Pt at 2.64 to 2.90 Å and 1 Al at 2.98 Å from its middle. A second has the same distances.", "nearest_atoms_Å": ["Al -1.61 -0.74 -0.74", "Pt 0.45 0.15 0.15", "Pt -1.49 1.30 1.30", "Pt 2.70 -0.70 -0.70", "Pt -3.32 -2.65 -0.68", "Pt -3.32 -0.68 -2.65", "Pt 0.58 -2.52 -0.62", "Pt 0.58 -0.62 -2.52", "Pt -1.34 -2.59 -2.59", "Pt -3.34 1.26 -0.68", "Pt -3.34 -0.68 1.26", "Pt 0.57 3.12 1.21", "Pt 0.57 1.21 3.12", "Pt 2.59 1.26 1.26", "Pt 0.57 -2.57 3.15", "Pt 0.57 3.15 -2.57", "Pt -1.34 -2.55 1.24", "Pt -1.34 1.24 -2.55", "Pt 2.51 3.16 -0.67", "Pt 2.51 -0.67 3.16"]}, "Bader_charges_and_volumes_in_PBEsol": "Al +2.18 e and 4.7 Å³; Pt -0.36 e and 19.2 Å³", "elastic_dipole_eV": {"PBEsol": [-6.0, -13.8, -13.8, -0.4, -0.7, -0.7], "RPBE": [-5.2, -11.2, -11.2, -0.4, -0.5, -0.5]}, "relaxation_volume_Å3": {"PBEsol": -6.2, "RPBE": -6.4}}, "hop": {"largest_moves_between_its_ends": "Pt by (0.0, 1.8, -1.8) Å", "barrier_eV": {"PBEsol": 1.26, "RPBE": 1.03}, "migration_dipole_eV": {"PBEsol": [9.0, 1.3, 1.3, -0.4, -0.7, -0.7], "RPBE": [7.7, 1.6, 1.6, -0.4, -0.5, -0.5]}, "migration_volume_Å3": {"PBEsol": 2.2, "RPBE": 2.5}, "slopes_of_the_barrier": {"meV_per_%_of_biaxial_strain": {"(1 1 1)": {"PBEsol": -57, "RPBE": -48}, "(1 -1 -1)": {"PBEsol": -14, "RPBE": -17}, "(1 1 -1), (1 -1 1)": {"PBEsol": -25, "RPBE": -22}}, "meV_per_%_of_strain_under_uniaxial_stress": {"[1 0 0]": {"PBEsol": -79, "RPBE": -63}, "[0 1 0], [0 0 1]": {"PBEsol": 30, "RPBE": 22}}}, "classical_rates_with_an_assumed_prefactor_of_1e13_per_s": {"at_400_°C": {"log10_of_hops_per_s": {"PBEsol": 3.5, "RPBE": 5.3}, "factor_at_1_GPa_of_pressure": {"PBEsol": 0.79, "RPBE": 0.76}, "range_of_the_methods_in_decades": 1.7}}}, "agreement_of_the_methods": "Each of the defect's volumes and slopes has 2 methods. Of the 8 that aren't close to zero, they agree on every sign, and their range is a median 15% of the largest size.", "series_in_PBEsol": {"hydrostatic_pressure": {"volume_change_%": [-1.5, 0.0, 1.5], "pressure_GPa": [4.5, 0.0, -4.13], "lowest_form": {"mean_distance_from_Al_to_its_12_nearest_Pt_Å": [2.71, 2.724, 2.738], "mean_distance_from_an_empty_site_of_Pt_to_its_neighbours_Å": [2.682, 2.697, 2.713]}, "saddle": {"mean_distance_from_Al_to_its_8_nearest_Pt_Å": [2.597, 2.609, 2.622], "mean_distance_from_an_empty_site_of_Pt_to_its_neighbours_less_any_that_has_left_its_site_Å": [2.739, 2.755, 2.77]}, "barrier_eV": [1.322, 1.263, 1.206]}, "biaxial_strain_on_(1 1 1)_unless_another_is_named": {"strain_%": [-2.0, -1.0, 0.0, 1.0, 2.0], "stress_GPa": [-8.05, -3.65, 0.0, 3.17, 6.1], "volume_change_per_unit_strain": 0.78, "lowest_form": {"mean_distance_from_Al_to_its_12_nearest_Pt_Å": [2.71, 2.717, 2.724, 2.732, 2.739], "mean_distance_from_an_empty_site_of_Pt_to_its_neighbours_Å": [2.681, 2.689, 2.697, 2.705, 2.714]}, "saddle": {"plane": ["(1 -1 -1)", "(1 -1 -1)", null, "(1 1 1)", "(1 1 1)"], "mean_distance_from_Al_to_its_8_nearest_Pt_Å": [2.578, 2.592, 2.609, 2.619, 2.628], "mean_distance_from_an_empty_site_of_Pt_to_its_neighbours_less_any_that_has_left_its_site_Å": [2.741, 2.748, 2.755, 2.761, 2.767]}, "barrier_eV": [1.271, 1.273, 1.263, 1.206, 1.144]}, "uniaxial_stress_along_[1 0 0]_unless_another_is_named": {"strain_%": [-1.0, 0.0, 1.0], "stress_GPa": [-1.44, 0.0, 1.56], "volume_change_per_unit_strain": 0.17, "lowest_form": {"direction": ["[1 0 0]", null, "[0 1 0]"], "mean_distance_from_Al_to_its_12_nearest_Pt_Å": [2.722, 2.724, 2.726], "mean_distance_from_an_empty_site_of_Pt_to_its_neighbours_Å": [2.695, 2.697, 2.699]}, "saddle": {"direction": ["[0 1 0]", null, "[1 0 0]"], "mean_distance_from_Al_to_its_8_nearest_Pt_Å": [2.609, 2.609, 2.614], "mean_distance_from_an_empty_site_of_Pt_to_its_neighbours_less_any_that_has_left_its_site_Å": [2.752, 2.755, 2.756]}, "barrier_eV": [1.234, 1.263, 1.181]}}, "run_times": ["PBEsol relaxation and search for lower states of the perfect supercell, in the DFT code (108 atoms): 98 s on 32 vCPUs (AMD EPYC).", "PBEsol relaxation and search for lower states, in the DFT code (107 atoms): 257 s on 32 vCPUs (Intel Xeon).", "PBEsol relaxations and searches for lower states under strain of the perfect supercell, in the DFT code, 5 runs (108 atoms): 255 to 573 s each on 32 vCPUs (AMD EPYC, AMD EPYC 9755).", "PBEsol relaxations and searches for lower states under strain, in the DFT code, 3 runs (107 atoms): 635 to 1,231 s each on 32 vCPUs (AMD EPYC, Intel Xeon).", "PBEsol saddle search, in the DFT code (107 atoms): 1,159 s on 32 vCPUs (Intel Xeon).", "PBEsol saddle search and search for lower states, in the DFT code (107 atoms): 710 s on 32 vCPUs (Intel Xeon).", "PBEsol saddle searches and searches for lower states under strain, in the DFT code, 3 runs (107 atoms): 875 to 3,017 s each on 32 vCPUs (Intel Xeon).", "r²SCAN relaxation and search for lower states of the perfect supercell, in the DFT code (108 atoms): 297 s on 32 vCPUs (AMD EPYC).", "r²SCAN relaxation and search for lower states, in the DFT code (107 atoms): 1,660 s on 32 vCPUs (AMD EPYC).", "r²SCAN saddle search and search for lower states, in the DFT code, in which at least one calculation stopped for want of memory (107 atoms): 1,107 s on 32 vCPUs (AMD EPYC).", "r²SCAN saddle search and search for lower states, in the DFT code (107 atoms): 2,940 s on 32 vCPUs (AMD EPYC).", "RPBE relaxation and search for lower states of the perfect supercell, in the DFT code (108 atoms): 120 s on 32 vCPUs (AMD EPYC).", "RPBE relaxation and search for lower states, in the DFT code (107 atoms): 766 s on 32 vCPUs (Intel Xeon).", "RPBE saddle search and search for lower states, in the DFT code (107 atoms): 1,381 s on 32 vCPUs (Intel Xeon)."]}